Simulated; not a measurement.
{"formula": "La4GeAs2Se", "space_group": "P2/m", "property": "Bader charges", "method": {"name": "r²SCAN+rVV10, with Bader's analysis of the density", "program": "our DFT code", "known_error": "In our tests on over 100 crystals, our DFT code's and VASP's mean charges of an element differed by 0.01 e in the median, and by about 0.3 e at most, in perchlorates, where our DFT code's match a calculation with all the electrons."}, "notes": ["Sites are numbered by element in the order of the structure's list, and are given only where an element's atoms differ by 0.05 e or more.", "A Bader charge is not an oxidation state: in a salt it's usually smaller, and in an alloy it also counts how the atoms share the space.", "Our own script averages the atoms' charges, and gives any maximum of the density on a bond between two like atoms of a non-metal or metalloid to those atoms.", "Electrons between the atoms, as in an electride, count as an atom's unless the density has a maximum there."], "structure": {"cell": {"a": 7.568, "b": 4.355, "c": 7.571, "beta": 109.26}, "sites": [["La", "2m", 0.2427, 0, 0.745], ["La", "2n", 0.2482, 0.5, 0.2519], ["Ge", "1a", 0, 0, 0], ["As", "1f", 0, 0.5, 0.5], ["As", "1g", 0.5, 0, 0.5], ["Se", "1e", 0.5, 0.5, 0]], "relaxed_in": "r²SCAN+rVV10", "starting_structure": "a calculated one from the Alexandria database"}, "values": {"mean_charges_e": {"La": 1.62, "Ge": -1.74, "As": -1.69, "Se": -1.38}, "charges_of_unlike_sites_e": {"La1": 1.65, "La2": 1.6, "As1": -1.71, "As2": -1.66}, "mean_basin_volumes_Å3": {"La": 23.4, "Ge": 36.7, "As": 35.5, "Se": 34.3}}, "ground_state": {"method": "r²SCAN+rVV10", "program": "our DFT code", "energy_above_hull_meV_per_atom": 14, "magnetic_order": "none"}, "run_times": {"this_property": ["Our DFT code, r²SCAN+rVV10 single point with Bader charges (8 atoms, 384 k-points): 17 s on 16 vCPUs (AMD EPYC)."]}}